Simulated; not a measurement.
{"formula": "SrZnV2O7", "space_group": "P2_1/c", "property": "orbital make-up of the electronic states", "method": {"name": "r²SCAN, with Löwdin's projections of the states", "program": "our DFT code", "known_error": "In our tests on 61 crystals, our DFT code and VASP agreed within 0.05 eV on a centre and 1 point on a share nine times in ten, but another choice of orbitals often changes a share by 10 to 60% of itself, and typically moves a centre by 0.1 eV, or by 0.3 for an early metal's d and 0.7 for a metal's p."}, "notes": ["Our DFT code projects the states on free atoms' orbitals, made orthogonal by Löwdin's method, and our own script averages over energy, so counts and shares are approximate.", "A shell's centre is the mean energy of the middle 80% of its filled states, over all its element's atoms, and its marks are the means around their 10% and 90% points. Its count includes its share of the bonds, so a formally empty shell has one too.", "What a shell has below the lowest energy that is counted, as in the 2s bands of N, O and F, is left out, so its count can be short.", "In our tests against measurement (in arXiv:1505.05245 and arXiv:2007.11150), r²SCAN put the d states of Zn and Cd 1.6 to 3.2 eV too high.", "Energies are from the valence-band top, and states are counted down to −12 eV, or −17 for Zn 3d. A shell may have gaps between its marks, so its centre is a mean and needn't be a level. Weight in a distant band can pull a mark far out, and the centre too.", "The shares of the highest filled and the lowest empty state are means over any states that are degenerate with them. Those within 0.3 eV can differ, since a flatter band nearby can outweigh that state.", "The rest of the states lies in shells that aren't named, such as most elements' outer s, or in no orbital, as between the atoms. Most metals' empty p shells aren't projected on, so their neighbours' counts and shares take in part of that weight.", "The empty d shell of Sr is projected on for the shares, and not for the counts.", "The d shell of Sr is wide enough to take in part of the neighbours' states, so its weight in the filled states can be too high.", "The remaining notes are on the crystal's structure and ground state.", "In our tests on thirteen oxides of pentavalent V, the gap in r²SCAN was from 13% narrower than the measured one to 30% wider, and more often wider."], "values": {"filled_shells": {"Zn 3d": {"electrons_per_atom": 9.9, "centre_eV": -4.12, "lower_mark_eV": -4.9, "upper_mark_eV": -1.7}, "V 3d": {"electrons_per_atom": 2.9, "centre_eV": -3.17, "lower_mark_eV": -4.6, "upper_mark_eV": -1.6}, "O 2p": {"electrons_per_atom": 4.9, "centre_eV": -2.22, "lower_mark_eV": -4.4, "upper_mark_eV": -0.5}}, "shares_within_0.3_eV_of_the_valence_band_top_percent": {"O 2p": 89, "Zn 3d": 7, "V 3d": 2, "Sr 4d": 1, "the rest": 2}, "shares_within_0.3_eV_of_the_conduction_band_bottom_percent": {"V 3d": 72, "O 2p": 21, "Sr 4d": 2, "the rest": 5}, "shares_of_the_highest_filled_state_percent": {"O 2p": 94, "Zn 3d": 4, "V 3d": 1, "the rest": 1}, "shares_of_the_lowest_empty_state_percent": {"V 3d": 75, "O 2p": 15, "Sr 4d": 1, "the rest": 9}}, "structure": {"cell": {"a": 7.443, "b": 6.67, "c": 13.38, "beta": 117.52}, "sites": [["Sr", "4e", 0.2281, 0.1494, 0.4766], ["Zn", "4e", 0.2093, 0.1088, 0.7329], ["V", "4e", 0.2177, 0.6553, 0.4614], ["V", "4e", 0.3059, 0.5895, 0.7204], ["O", "4e", 0.0168, 0.6789, 0.9202], ["O", "4e", 0.1696, 0.6978, 0.1938], ["O", "4e", 0.2004, 0.0278, 0.8703], ["O", "4e", 0.2283, 0.0872, 0.2819], ["O", "4e", 0.2541, 0.5068, 0.5805], ["O", "4e", 0.4146, 0.698, 0.9927], ["O", "4e", 0.4416, 0.132, 0.6999]], "relaxed_in": "r²SCAN", "starting_structure": "a calculated one from the Materials Project"}, "ground_state": {"method": "r²SCAN", "program": "our DFT code", "energy_above_hull_meV_per_atom": 0, "magnetic_order": "none"}, "run_times": {"this_property": ["Our DFT code, r²SCAN single point with density of states, 2 runs (44 atoms, 48 k-points, 360-point k-mesh for the density of states): 84 s to 2.2 min each on 16 vCPUs (AMD EPYC).", "Of these, the runs added for the analysis of the shells (methods run: r²SCAN) used 36 vCPU-minutes.", "Of these, the runs added for the analysis of the band edges (methods run: r²SCAN) used 22 vCPU-minutes.", "A calculation may also rest on runs that weren't added for it."]}}